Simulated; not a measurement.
{"formula": "CdZn4Se4S", "space_group": "Imm2", "property": "piezoelectric response", "method": {"name": "r²SCAN, from the Berry phases and stresses of strained cells, the Born charges and the vibrations at Γ, at 0 K", "program": "dft", "known_error": "In our tests of r²SCAN on three crystals like wurtzite, d₃₃ was 2 to 20% from the measured one, and a soft crystal's coefficients, or those whose electrons' and atoms' parts largely cancel, can be much further off."}, "notes": ["The coefficients are the independent ones of one domain, in Voigt's notation, with x along a and y in the plane of a and b. e is for a held strain, and d for a free crystal.", "The remaining notes are on the crystal's structure and ground state.", "The gap in r²SCAN is typically 20 to 30% too narrow, by our tests."], "caution": "Some of these results are doubtful; see the notes after them.", "structure": {"cell": {"a": 4.03, "b": 20.11, "c": 5.722}, "sites": [["Cd", "2a", 0, 0, 0], ["Zn", "4d", 0, 0.203, 0.0213], ["Zn", "4d", 0, 0.4007, 0.0198], ["Se", "4d", 0, 0.105, 0.2758], ["Se", "4d", 0, 0.3016, 0.2743], ["S", "2b", 0, 0.5, 0.2309]], "relaxed_in": "r²SCAN", "starting_structure": "a calculated one from the Materials Project"}, "values": {"largest_longitudinal_e_C_per_m2": 0.09, "largest_longitudinal_d_pC_per_N": 1.2, "largest_shear_d_pC_per_N": 2.3, "size_of_hydrostatic_d_pC_per_N": 0.1, "largest_longitudinal_g_mV_m_per_N": 14.7, "largest_thickness_coupling_k2_percent": 0.1, "largest_shear_thickness_coupling_k2_percent": 0.2, "largest_clamped_film_e31f_C_per_m2": 0.08, "largest_harvesting_figure_GPa": 0.1, "e_C_per_m2": {"e15": -0.07, "e24": 0.09, "e31": -0.06, "e32": 0.08, "e33": 0.0}, "d_pC_per_N": {"d15": -2.0, "d24": 2.3, "d31": -0.8, "d32": 1.0, "d33": -0.2}, "elastic_constants_GPa": {"C11": 106, "C12": 32.0, "C13": 53.1, "C22": 108, "C23": 53.9, "C33": 87.2, "C44": 37.7, "C55": 36.9, "C66": 16.3}}, "ground_state": {"method": "r²SCAN", "program": "dft", "energy_above_hull_meV_per_atom": 13, "magnetic_order": "none"}, "notes_on_the_results": {"notes": ["The longitudinal e is largest in size along (x, y, z) = (0.00, 0.82, 0.57), at +0.09 C/m². Of that, −0.78 comes from the electrons with the atoms held, and +0.87 from the atoms' shifts.", "A plate's most nearly longitudinal thickness vibration has a coupling k² of up to 0.1%, with the plate's normal along (x, y, z) = (0.00, 0.82, 0.57). Along it, the static permittivity with the cell held is 9.5, and the stiffness against stretching is 115 GPa. A shear thickness vibration's k² is up to 0.2%, with the normal along b. Its motion is along (x, y, z) = (0.00, 0.00, 1.00), with an e of 0.09 C/m² in size and a stiffness at zero field of 37.7 GPa. The static permittivity along that normal is 9.5.", "In a film that its substrate holds in the plane, the transverse coefficient e₃₁,f, which is the charge on its faces for a stretch in the plane, is up to 0.08 C/m² in size, with the film's normal along (x, y, z) = (0.00, 0.82, 0.57). With that normal, e₃₁,f is −0.08 C/m² for a stretch along (x, y, z) = (0.00, −0.57, 0.82), against −0.07 for one across that. Of the −0.08, +0.66 comes from the electrons with the atoms held, and −0.74 from the atoms' shifts. The harvesting figure e₃₁,f²/ε is up to 0.1 GPa, with the normal along (x, y, z) = (0.00, 0.82, 0.57), where the film's relative permittivity is 9.5.", "In size, the largest longitudinal d is 1.2 pC/N, along (x, y, z) = (0.00, 0.83, 0.56). The largest voltage coefficient g of a plate with electrodes on its faces, which is d over the free crystal's permittivity, both along its normal, is 14.7 mV m/N, along (x, y, z) = (0.00, 0.83, 0.56). The largest shear coefficient of any cut is 2.3 pC/N in size, with the field along b, and the shear in a plane that contains the field. The hydrostatic coefficient, which is the polarisation that an equal pressure on all sides gives, is 0.1 pC/N in size. For a field along the polar axis, in whichever sense gives the larger result, the least of the three principal strain coefficients is −0.8 pC/N. That is no further from zero than its error of 0.8 pC/N, so its sign isn't settled.", "No total e here reaches 0.1 C/m², and two programs' values can differ by 0.02 C/m², so e and the figures that follow from it are rough."]}, "run_times": {"this_property": ["r²SCAN DFPT Γ-point phonons, permittivity and Born charges with their ground state (10 atoms, 60 k-points, 405-point k-mesh for the density and further k-points of its own for the field's response): 6.5 min on 4 vCPUs (Intel Xeon 6975P-C).", "r²SCAN single point with Berry-phase polarisation, 7 runs (10 atoms, 8×8×8 k-mesh): 72 s to 1.7 min each on 16 vCPUs (AMD EPYC), summing to 11 min.", "Together these used 3.3 vCPU-hours."]}}